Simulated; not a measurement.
{"reaction": "SiH3(NH2) → SiH2(NH2) + H", "what": "Loss of H from aminosilane as a radical, in the gas", "ligands": {"NH2": "amido"}, "about": "Each species is calculated as one uncharged molecule in vacuum, in its lowest form found, whatever its form in a real solid, liquid or vapour. Molecules are chosen to fill series, and some have never been made.", "series": ["Loss of H from MH3(NH2) as a radical, in the gas", "Loss of X from Si(NH2)X3 as a radical, in the gas", "Loss of H from SiH3Z as a radical, in the gas"], "method": {"program": "The DFT code, in Gaussian basis sets, with all electrons and scalar relativity (X2C).", "structures": "Shapes, conformers and spins were searched with the learned potential OrbMol-v2. The lowest few of each spin were then relaxed in PBE0-D3(BJ), which also gave the harmonic vibrations. That used x2c-TZVPPall on C and H, and the energies' basis on other atoms.", "energies": "Single points on those structures, each with a search for lower electronic states, in x2c-TZVPPall (quadruple zeta from K on) with added diffuse functions, and with no counterpoise correction. Open shells are unrestricted, and so is a singlet where that lowers it. Each species has the spin that is lowest in ωB97M-V, which is the main method. ωB97M(2) is a double hybrid.", "CCSD(T)": "On restricted Hartree–Fock orbitals, in x2c-TZVPPall, plus MP2's change on going to x2c-QZVPPall with added diffuse functions. Hf to Hg instead have cc-pwCVTZ-PP and cc-pwCVQZ-PP, with core potentials. The valence is correlated, with any shells just under it, and the rest is frozen. It isn't extrapolated to a complete basis.", "thermal_terms": "An ideal gas at 1 bar, of rigid rotors with PBE0-D3(BJ)'s unscaled harmonic vibrations. The entropy of modes under about 100 cm⁻¹ is damped by Grimme's formula. Only one conformer counts, so entropies and free energies of floppy molecules are rough. All the methods share these terms, and the spin–orbit shift.", "charges_and_bond_orders": "Intrinsic charges and spin populations come from the DFT code's own form of intrinsic atomic orbitals, and bond orders are Wiberg–Mayer indices in similar orbitals.", "spin_orbit_coupling": "Only degenerate radicals' first-order lowering is counted, from their PBE0 orbitals, or for a free atom from the DFT code's built-in PBE atom."}, "check_against_measurements": "On 36 measured main-group bond enthalpies (nearly all to H, halogens or alkyls, and none of them to Ga or In), ωB97M-V is off by a mean of 10 kJ/mol (3.1%), and passes the marks that were set beforehand. Its changes between like molecules are 18% off, and 40 of the 40 clear ones have the right sign. The other methods' mean errors are PBE0-D3(BJ) 4.7% on 39, r²SCAN-D4 5.4% on 39, ωB97M(2) 3.3%, CCSD(T) 3.3% on 38. Cases that the two ωB97M functionals were probably fitted to don't count for those.", "check_of_the_search": "Of 139 random reactions that were searched again, with 2.5 times the effort and other random starts, 0 of 263 species and 2 of 32 saddles came out over 4 kJ/mol lower. The largest fall in a barrier was 41 kJ/mol (13%). The reaction enthalpies moved by a mean of 0.1 kJ/mol (0.04%). That leaves out 1 whose repeat hadn't ended.", "products_less_reactants": {"enthalpy_at_298_K_kJ_per_mol": {"ωB97M-V": 381.2, "PBE0-D3(BJ)": 358.1, "r²SCAN-D4": 358.5, "ωB97M(2)": 381.4, "CCSD(T)": 380.0}, "agreement": "The 5 values agree on its sign. They span 23 kJ/mol, or 6% of ωB97M-V's.", "its_parts_kJ_per_mol": {"ωB97M-V electronic energy": 400.4, "spin–orbit shift": 0.0, "PBE0-D3(BJ) zero-point energy": -24.8, "heating to 298 K": 5.6}, "PBE0-D3(BJ)_entropy_at_298_K_J_per_mol_K": 114, "ωB97M-V_Gibbs_energy_at_1_bar_kJ_per_mol": {"298 K": 347, "500 K": 323, "700 K": 298}, "D3(BJ)_dispersion's_part_of_PBE0's_value_kJ_per_mol": 0.8}, "the_broken_bond_in_PBE0-D3(BJ)": {"ligand": "H", "distances_Å": {"Si–H": 1.493}, "bond_order": 0.89, "relaxed_force_constant_N_per_m": 270, "ligand's_intrinsic_charge_e": -0.17, "ligand's_Bader_charge_e": -0.69, "electronic_energy_to_part_the_unrelaxed_fragments_kJ_per_mol": 377, "their_relaxation_afterwards_kJ_per_mol": {"the rest": 0, "the ligand": 0}}, "ceilings_on_the_rate": {"method": "A rough ceiling, as no path was searched: the equilibrium constant, times the rate at which the two products would rejoin if every collision of hard spheres 5 Å across did so, and at most kT/h. A barrier to rejoining, a change of spin or the need to line up makes the real rate lower, perhaps by powers of ten. It's the forward rate alone, in the high-pressure limit, so a small molecule at a reactor's pressure can be far slower, and a surface far faster. The rates aren't checked against measurements, and an error of 10 kJ/mol changes one 8-fold at 300 °C. The methods share their entropies, whose error can be tenfold too, and isn't in the spread.", "200 °C": {"log10_of_the_rate_per_s": {"ωB97M-V": -25.4, "PBE0-D3(BJ)": -22.9, "r²SCAN-D4": -22.9, "ωB97M(2)": -25.5, "CCSD(T)": -25.3}, "spread_across_methods_in_powers_of_ten": 2.6, "in_ωB97M-V": {"set_by": "the products' parting", "ΔH_kJ_per_mol": 384, "log10_of_the_prefactor_of_exp(−ΔH/RT)_per_s": 16.9}}, "300 °C": {"log10_of_the_rate_per_s": {"ωB97M-V": -18.1, "PBE0-D3(BJ)": -16.0, "r²SCAN-D4": -16.0, "ωB97M(2)": -18.1, "CCSD(T)": -18.0}, "spread_across_methods_in_powers_of_ten": 2.1, "in_ωB97M-V": {"set_by": "the products' parting", "ΔH_kJ_per_mol": 385, "log10_of_the_prefactor_of_exp(−ΔH/RT)_per_s": 17.0}}, "400 °C": {"log10_of_the_rate_per_s": {"ωB97M-V": -12.9, "PBE0-D3(BJ)": -11.1, "r²SCAN-D4": -11.1, "ωB97M(2)": -12.9, "CCSD(T)": -12.8}, "spread_across_methods_in_powers_of_ten": 1.8, "in_ωB97M-V": {"set_by": "the products' parting", "ΔH_kJ_per_mol": 386, "log10_of_the_prefactor_of_exp(−ΔH/RT)_per_s": 17.0}}}, "species": [{"species": "SiH3(NH2)", "name": "aminosilane", "formula": "H5NSi", "spin": "singlet", "starts_relaxed": {"by the learned potential": 24, "by DFT, until clearly higher": 3}, "in_PBE0-D3(BJ)": {"bonds_to_the_centre": [{"ligand": "H", "count": 3, "distances_Å": {"Si–H": 1.485}, "bond_order": 0.94, "relaxed_force_constant_N_per_m": 283, "ligand's_intrinsic_charge_e": -0.14}, {"ligand": "NH2", "count": 1, "distances_Å": {"Si–N": 1.721}, "bond_order": 0.92, "relaxed_force_constant_N_per_m": 386, "ligand's_intrinsic_charge_e": -0.36}], "angles_degrees": {"H–Si–H": [107, 111], "H–Si–N": [108, 116]}, "centre's_charge_e": {"intrinsic": 0.81, "Bader": 2.83}, "dipole_moment_D": 1.26, "highest_filled_level_eV": -7.46, "orbital_gap_eV": 7.09, "zero_point_energy_kJ_per_mol": 131.9, "entropy_at_298_K_J_per_mol_K": 264, "strongest_harmonic_infrared_bands_[cm⁻¹,km/mol]": [[393, 173], [920, 143], [978, 249], [2172, 169], [2226, 208]], "atoms_Å": "Si 0.000 0.000 0.000; H -0.467 -1.001 -0.991; H 0.239 1.310 -0.655; H -1.098 0.192 0.994; N 1.500 -0.551 0.638; H 2.062 0.069 1.198; H 1.583 -1.497 0.972"}}, {"species": "SiH2(NH2)", "name": "amidodihydridosilicon", "formula": "H4NSi", "spin": "doublet", "⟨S²⟩_in_ωB97M-V": 0.752, "starts_relaxed": {"by the learned potential": 24, "by DFT, until clearly higher": 3}, "in_PBE0-D3(BJ)": {"bonds_to_the_centre": [{"ligand": "H", "count": 2, "distances_Å": {"Si–H": 1.492}, "bond_order": 0.95, "relaxed_force_constant_N_per_m": 268, "ligand's_intrinsic_charge_e": -0.12}, {"ligand": "NH2", "count": 1, "distances_Å": {"Si–N": 1.725}, "bond_order": 1.05, "relaxed_force_constant_N_per_m": 389, "ligand's_intrinsic_charge_e": -0.31}], "angles_degrees": {"H–Si–H": [111], "H–Si–N": [107]}, "centre's_charge_e": {"intrinsic": 0.56, "Bader": 2.08}, "centre's_intrinsic_spin_population": 0.8, "dipole_moment_D": 1.53, "highest_filled_level_eV": -5.35, "orbital_gap_eV": 3.57, "zero_point_energy_kJ_per_mol": 107.1, "entropy_at_298_K_J_per_mol_K": 264, "strongest_harmonic_infrared_bands_[cm⁻¹,km/mol]": [[428, 168], [744, 61], [898, 124], [2151, 78], [2186, 163]], "atoms_Å": "Si 0.000 0.000 0.000; H 0.340 -1.429 -0.262; H 1.204 0.748 0.468; N -1.148 0.025 1.287; H -1.370 0.894 1.746; H -1.955 -0.576 1.253"}}, {"species": "H", "name": "hydrogen atom", "formula": "H", "smiles": "[H]", "spin": "doublet", "⟨S²⟩_in_ωB97M-V": 0.75}], "run_times": ["search over shapes, conformers and spins, with the learned potential OrbMol-v2, 2 runs (6 to 7 atoms): 20 to 56 s each on 4 vCPUs (AMD EPYC).", "PBE0-D3(BJ) relaxations and vibrations, in the DFT code, 3 runs (1 to 7 atoms): 4 to 57 s each on 4 vCPUs (AMD EPYC, Intel Xeon).", "single points in four functionals, with PBE0's charges and bond orders, in the DFT code, 3 runs (1 to 7 atoms): 7 to 29 s each on 4 vCPUs (AMD EPYC, Intel Xeon).", "CCSD(T) in a triple-zeta basis, and MP2 in a quadruple-zeta one, in the DFT code, 3 runs (1 to 7 atoms): 2 to 14 s each on 4 vCPUs (AMD EPYC).", "PBE0-D3(BJ) single points of the two unrelaxed fragments, in the DFT code (6 atoms): 5 s on 4 vCPUs (AMD EPYC)."]}